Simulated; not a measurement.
{"material": "amorphous Si₀.₉Hf₀.₁O₂ on monolayer MoTe₂", "family": "amorphous insulators on monolayer channels", "design": {"channel": "MoTe2", "host": "Si", "guest": "Hf", "share": 0.1, "nitrogen": 0}, "what": "one cell of amorphous Si₀.₉Hf₀.₁O₂", "formula": "Hf4O76Si34", "method": "Quenched from the melt with the learned potential PET-MAD, which also gave the vibrations, and relaxed with its cell in r²SCAN (our DFT code). The gap with vibrations is from one snapshot, so its difference from the gap at rest is noisy. A gap is at Γ. It passes over one filled level for every 20 anions, and up to as many empty ones that are spread over fewer than ten atoms. The optical permittivity is from r²SCAN in VASP.", "check_against_measurements": {"summary": "This method failed its check, against 20 barriers for holes by photoemission on MoS₂ and WS₂ of one or more layers. A change of insulator was 1.31 eV off (root mean square), where 0.5 was allowed and predicting no change gives 1.28. The values were 1.0 eV off, and the worst, one each of TiO₂ and ZnO, 2.5 eV. Three changes of channel on silica were 0.95 eV off, against 0.57. Six conduction edges by internal photoemission were from 0.4 eV too low to 1.4 eV too high. These figures are from before hydrogen was tethered to the anions in the melt. The channel's gap, which the barrier for electrons subtracts, is unchecked, as are the density, the permittivity and the bonds.", "properties": {}}, "caveats": ["By our own rule, a cell is partly crystallised if its cations' strongest Bragg peak is over half a perfect crystal's. Glassy ones have 0.15 to 0.4 of it, and some lie between.", "The hybrid's gaps of these glasses can miss those of real films by about 2 eV either way. Silica's is 9.9 eV against a measured 8.9 (Afanas'ev and Stesmans, 2000)."], "quench_ps": 13.8, "partly_crystallised": false, "density_g_cm3": 2.73, "optical_permittivity_zz": 2.255, "gap_ev": {"r2scan": 5.894, "hse06": 7.043, "dielectric_dependent_pbe0": 9.823, "dielectric_dependent_pbe0_with_vibrations": 8.856}, "cations": {"Hf": {"anions_around": 5.0, "median_bond_angstrom": 1.981}, "Si": {"anions_around": 3.971, "median_bond_angstrom": 1.62}}, "largest_force_left_ev_angstrom": 0.055, "structure_from_learned_potential": {"lattice_angstrom": [[12.041, 0.0, 0.0], [0.0, 12.041, 0.0], [0.0, 0.0, 12.041]], "sites_fractional": [["Si", 0.9343, 0.3555, 0.5083], ["O", 0.4806, 0.4399, 0.0685], ["O", 0.2533, 0.2541, 0.1491], ["O", 0.2921, 0.3488, 0.3535], ["O", 0.3474, 0.2487, 0.5407], ["O", 0.9184, 0.8636, 0.4956], ["Si", 0.9285, 0.3766, 0.262], ["Hf", 0.3519, 0.5157, 0.9836], ["O", 0.4258, 0.4417, 0.4983], ["Si", 0.6851, 0.0301, 0.4302], ["O", 0.15, 0.5704, 0.695], ["O", 0.9747, 0.1553, 0.8943], ["Si", 0.1016, 0.1094, 0.9108], ["O", 0.3412, 0.845, 0.0969], ["O", 0.1371, 0.0959, 0.0382], ["O", 0.71, 0.4991, 0.788], ["O", 0.5381, 0.5252, 0.6613], ["Si", 0.3652, 0.8067, 0.9725], ["O", 0.8142, 0.3097, 0.5451], ["O", 0.2856, 0.7251, 0.4318], ["Si", 0.5342, 0.4284, 0.5712], ["Si", 0.8568, 0.2014, 0.849], ["O", 0.5016, 0.8982, 0.7465], ["O", 0.826, 0.7077, 0.7758], ["Si", 0.5855, 0.5508, 0.7837], ["Si", 0.0935, 0.688, 0.7259], ["O", 0.0498, 0.3925, 0.2156], ["O", 0.97, 0.077, 0.3843], ["O", 0.1759, 0.79, 0.75], ["O", 0.2617, 0.5084, 0.1085], ["O", 0.3366, 0.9348, 0.5037], ["O", 0.621, 0.1384, 0.4701], ["O", 0.2638, 0.4092, 0.8986], ["O", 0.9961, 0.4432, 0.5914], ["Si", 0.2207, 0.9746, 0.557], ["Si", 0.4186, 0.2311, 0.6515], ["O", 0.6384, 0.457, 0.485], ["O", 0.9133, 0.421, 0.39], ["O", 0.5625, 0.2663, 0.9498], ["Si", 0.1856, 0.6946, 0.3411], ["Si", 0.2372, 0.3123, 0.8123], ["O", 0.5152, 0.4756, 0.8724], ["Si", 0.2931, 0.8881, 0.2137], ["O", 0.7547, 0.151, 0.9242], ["O", 0.5452, 0.0677, 0.8784], ["O", 0.6689, 0.682, 0.4505], ["Si", 0.6223, 0.1452, 0.9566], ["Hf", 0.2106, 0.4103, 0.2248], ["O", 0.1725, 0.0874, 0.4982], ["O", 0.0934, 0.1537, 0.2395], ["Hf", 0.7506, 0.0118, 0.1501], ["Si", 0.8012, 0.736, 0.0964], ["Si", 0.0334, 0.7912, 0.5093], ["Si", 0.666, 0.5596, 0.4103], ["O", 0.1928, 0.5687, 0.3045], ["Si", 0.7807, 0.5637, 0.1866], ["O", 0.6888, 0.8561, 0.8388], ["O", 0.3583, 0.2956, 0.7506], ["Si", 0.0421, 0.1209, 0.4905], ["Si", 0.6142, 0.7931, 0.5141], ["Si", 0.2063, 0.9129, 0.7967], ["O", 0.5459, 0.3007, 0.6252], ["Si", 0.374, 0.8259, 0.4342], ["O", 0.906, 0.0548, 0.1667], ["O", 0.7909, 0.0434, 0.521], ["O", 0.893, 0.2465, 0.2608], ["O", 0.2409, 0.9864, 0.6891], ["O", 0.6973, 0.4254, 0.9898], ["O", 0.6284, 0.0925, 0.0786], ["O", 0.4993, 0.8242, 0.9535], ["O", 0.6407, 0.9052, 0.4498], ["O", 0.8802, 0.7476, 0.9883], ["O", 0.716, 0.6265, 0.0838], ["O", 0.8523, 0.337, 0.8627], ["O", 0.859, 0.6742, 0.2068], ["O", 0.8737, 0.5434, 0.9199], ["Si", 0.7638, 0.8183, 0.7332], ["O", 0.2593, 0.0192, 0.2006], ["O", 0.5651, 0.6812, 0.8036], ["Si", 0.1235, 0.451, 0.6377], ["O", 0.3411, 0.6771, 0.948], ["O", 0.7186, 0.0333, 0.3032], ["O", 0.0142, 0.719, 0.6216], ["O", 0.8485, 0.9142, 0.6952], ["O", 0.0245, 0.254, 0.4956], ["O", 0.1085, 0.9859, 0.8544], ["O", 0.8309, 0.1763, 0.7222], ["O", 0.1307, 0.8793, 0.5319], ["O", 0.6452, 0.0631, 0.6892], ["O", 0.6876, 0.5382, 0.2854], ["O", 0.6792, 0.7878, 0.6307], ["O", 0.1415, 0.3535, 0.7273], ["Si", 0.901, 0.6687, 0.8811], ["Si", 0.5602, 0.8137, 0.8366], ["O", 0.0652, 0.716, 0.4048], ["O", 0.303, 0.8913, 0.8872], ["O", 0.4397, 0.1049, 0.6841], ["O", 0.4834, 0.7745, 0.4997], ["Si", 0.9653, 0.1312, 0.2594], ["O", 0.7447, 0.8522, 0.1216], ["Si", 0.196, 0.1341, 0.1544], ["Si", 0.5326, 0.031, 0.7495], ["Si", 0.7857, 0.4481, 0.89], ["Hf", 0.7149, 0.1883, 0.6041], ["O", 0.1918, 0.1944, 0.8565], ["O", 0.3924, 0.8709, 0.3076], ["O", 0.8443, 0.4482, 0.1818], ["O", 0.9879, 0.0539, 0.596], ["Si", 0.8891, 0.9663, 0.5782], ["O", 0.213, 0.431, 0.5404], ["O", 0.1959, 0.7998, 0.2512], ["Si", 0.566, 0.3968, 0.9783], ["Si", 0.3129, 0.366, 0.4801], ["O", 0.0269, 0.6736, 0.8416]]}, "structure_after_r2scan": {"lattice_angstrom": [[12.249, 0.227, -0.368], [0.227, 11.649, 0.19], [-0.368, 0.19, 12.317]], "sites_fractional": [["Si", 0.9189, 0.3649, 0.5123], ["O", 0.4942, 0.4078, 0.0501], ["O", 0.2365, 0.2583, 0.1535], ["O", 0.2826, 0.3562, 0.3589], ["O", 0.3336, 0.2591, 0.5486], ["O", 0.9166, 0.8653, 0.4967], ["Si", 0.9288, 0.3772, 0.2684], ["Hf", 0.3578, 0.498, 0.9913], ["O", 0.3908, 0.466, 0.5143], ["Si", 0.6755, 0.036, 0.4293], ["O", 0.1498, 0.5608, 0.6994], ["O", 0.987, 0.1545, 0.8703], ["Si", 0.1107, 0.1077, 0.9051], ["O", 0.3603, 0.8317, 0.1064], ["O", 0.1294, 0.1009, 0.035], ["O", 0.7095, 0.5032, 0.786], ["O", 0.5421, 0.5404, 0.651], ["Si", 0.3855, 0.7982, 0.9839], ["O", 0.7955, 0.3343, 0.5387], ["O", 0.2825, 0.7251, 0.4322], ["Si", 0.5122, 0.4468, 0.5641], ["Si", 0.863, 0.1944, 0.8325], ["O", 0.5033, 0.9024, 0.746], ["O", 0.8314, 0.7027, 0.7778], ["Si", 0.5843, 0.5539, 0.7765], ["Si", 0.0949, 0.6819, 0.7317], ["O", 0.0434, 0.4007, 0.2216], ["O", 0.9854, 0.0703, 0.3968], ["O", 0.1807, 0.7778, 0.7632], ["O", 0.2825, 0.5014, 0.118], ["O", 0.3296, 0.9367, 0.5035], ["O", 0.6179, 0.155, 0.4579], ["O", 0.2569, 0.4088, 0.9001], ["O", 0.9814, 0.4505, 0.5969], ["Si", 0.2233, 0.972, 0.568], ["Si", 0.4125, 0.2455, 0.6563], ["O", 0.5939, 0.469, 0.4625], ["O", 0.9126, 0.4255, 0.3902], ["O", 0.5902, 0.2633, 0.9084], ["Si", 0.1819, 0.7037, 0.3397], ["Si", 0.2389, 0.3118, 0.8124], ["O", 0.5177, 0.4745, 0.859], ["Si", 0.3023, 0.8836, 0.2107], ["O", 0.7748, 0.1278, 0.9039], ["O", 0.5667, 0.0548, 0.8759], ["O", 0.6649, 0.6893, 0.4489], ["Si", 0.6491, 0.1385, 0.9392], ["Hf", 0.2032, 0.4168, 0.2255], ["O", 0.1681, 0.0964, 0.5268], ["O", 0.0978, 0.1307, 0.2399], ["Hf", 0.7544, 0.0101, 0.1626], ["Si", 0.8101, 0.7339, 0.0882], ["Si", 0.0358, 0.7949, 0.5109], ["Si", 0.651, 0.5682, 0.4016], ["O", 0.1844, 0.5772, 0.2973], ["Si", 0.7766, 0.5657, 0.1883], ["O", 0.6921, 0.8521, 0.8375], ["O", 0.3568, 0.3087, 0.7539], ["Si", 0.0371, 0.1195, 0.5097], ["Si", 0.6074, 0.7934, 0.5197], ["Si", 0.2171, 0.9023, 0.8039], ["O", 0.5317, 0.3139, 0.6207], ["Si", 0.3696, 0.8254, 0.4385], ["O", 0.9066, 0.0407, 0.1901], ["O", 0.7859, 0.0499, 0.5166], ["O", 0.9052, 0.2416, 0.2706], ["O", 0.255, 0.9703, 0.6968], ["O", 0.7032, 0.4253, 0.9836], ["O", 0.6574, 0.1103, 0.0679], ["O", 0.5129, 0.8241, 0.9578], ["O", 0.6234, 0.9171, 0.4663], ["O", 0.8899, 0.7394, 0.9882], ["O", 0.7187, 0.6303, 0.0779], ["O", 0.8487, 0.33, 0.8573], ["O", 0.8631, 0.6699, 0.2037], ["O", 0.8804, 0.5331, 0.9219], ["Si", 0.7599, 0.8142, 0.734], ["O", 0.2716, 0.0187, 0.186], ["O", 0.5616, 0.6847, 0.8042], ["Si", 0.1112, 0.448, 0.6357], ["O", 0.3667, 0.665, 0.9622], ["O", 0.7044, 0.021, 0.3067], ["O", 0.0202, 0.7199, 0.6223], ["O", 0.8376, 0.9114, 0.6898], ["O", 0.0031, 0.2533, 0.5131], ["O", 0.1221, 0.9804, 0.8547], ["O", 0.8297, 0.1809, 0.7067], ["O", 0.1321, 0.8803, 0.5397], ["O", 0.6375, 0.0767, 0.6803], ["O", 0.6868, 0.554, 0.2841], ["O", 0.6744, 0.7784, 0.6352], ["O", 0.1407, 0.3422, 0.7209], ["Si", 0.9091, 0.6611, 0.8833], ["Si", 0.5642, 0.8168, 0.8408], ["O", 0.0678, 0.7298, 0.4033], ["O", 0.3136, 0.8817, 0.8971], ["O", 0.4356, 0.1149, 0.6932], ["O", 0.4796, 0.7692, 0.5059], ["Si", 0.9754, 0.1202, 0.2718], ["O", 0.7551, 0.8567, 0.1067], ["Si", 0.1904, 0.1319, 0.1513], ["Si", 0.5376, 0.0364, 0.7474], ["Si", 0.7874, 0.4457, 0.888], ["Hf", 0.7065, 0.201, 0.5946], ["O", 0.2059, 0.1878, 0.8603], ["O", 0.3932, 0.8679, 0.3152], ["O", 0.832, 0.4406, 0.1879], ["O", 0.9827, 0.0461, 0.6063], ["Si", 0.8826, 0.9646, 0.5795], ["O", 0.1818, 0.4331, 0.53], ["O", 0.1994, 0.8069, 0.2461], ["Si", 0.5779, 0.3889, 0.9581], ["Si", 0.2916, 0.3783, 0.484], ["O", 0.0303, 0.6637, 0.8418]]}, "run_times": ["r²SCAN and HSE06 on the channel in our DFT code, 2 runs (3 to 12 atoms): 17 to 235 s each on 16 vCPUs (AMD EPYC, Intel Xeon).", "melt, quench and vibrations of the glass with PET-MAD, 6 runs (114 atoms): 2,569 to 2,647 s each on 4 vCPUs (AMD EPYC).", "r²SCAN relaxation of the glass in our DFT code, 6 runs (114 atoms): 123 to 323 s each on 16 vCPUs (AMD EPYC, Intel Xeon).", "levels of the glass in our DFT code, once with HSE06 and twice with dielectric-dependent PBE0, 6 runs (114 atoms): 223 to 369 s each on 16 vCPUs (AMD EPYC, Intel Xeon).", "melt and quench of the film with PET-MAD, 16 runs (168 atoms): 1,228 to 3,355 s each on 4 vCPUs (AMD EPYC, Intel Xeon).", "relaxation of the sheet on the film with PET-MAD and D3, 16 runs (204 atoms): 530 to 1,029 s each on 4 vCPUs (AMD EPYC, Intel Xeon).", "r²SCAN+rVV10 relaxation of the stack in our DFT code, 16 runs (204 atoms): 97 to 325 s each on 16 vCPUs (AMD EPYC, Intel Xeon)."]}